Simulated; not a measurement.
{"formula": "La2S3", "space_group": "Pnma", "property": "effective masses", "method": {"name": "r²SCAN+rVV10 without spin–orbit coupling or phonons, as the bare bands' conductivity masses, averaged over each edge's carriers at 300 K", "program": "The DFT code and BoltzTraP2 26.3.1", "known_error": "In our tests against HSE06 with spin–orbit coupling, r²SCAN's mean masses were 8% off for the electrons of 12 semiconductors and 13% off for the holes of nine, which were mostly too light."}, "notes": ["A carrier's mass is the harmonic mean over directions.", "The distance to the next band is the least at one k-point, among the states within 0.1 eV of the edge.", "The remaining notes are on the crystal's structure and ground state.", "The gap in r²SCAN+rVV10 is typically 20 to 30% too narrow, by our tests."], "caution": "The crystal's structure or ground state is in some doubt; see the notes after the results.", "values": {"electron_mass_mₑ": 0.5, "electron_masses_by_direction_mₑ": {"along c": 0.48, "along a": 0.51, "along b": 0.52}, "electron_density_of_states_mass_mₑ": 0.49, "effective_density_of_conduction_states_at_300_K_per_cm3": 8.7e+18, "conduction_bottom_at": "Γ", "distance_to_the_next_conduction_band_eV": 0.43, "hole_mass_mₑ": 1.1, "hole_masses_by_direction_mₑ": {"along c": 0.93, "along a": 0.98, "along b": 1.7}, "hole_density_of_states_mass_mₑ": 2.1, "effective_density_of_valence_states_at_300_K_per_cm3": 7.6e+19, "valence_top_at": "Γ", "distance_to_the_next_valence_band_eV": 0.0}, "structure": {"cell": {"a": 7.588, "b": 4.15, "c": 15.844}, "sites": [["La", "4c", 0.145, 0.25, 0.2045], ["La", "4c", 0.2645, 0.25, 0.9558], ["S", "4c", 0.0103, 0.25, 0.3903], ["S", "4c", 0.1463, 0.25, 0.7802], ["S", "4c", 0.3714, 0.25, 0.567]], "relaxed_in": "r²SCAN+rVV10", "starting_structure": "a measured one from the Crystallography Open Database"}, "ground_state": {"method": "r²SCAN+rVV10", "program": "dft", "energy_above_hull_meV_per_atom": 0, "magnetic_order": "none"}, "notes_on_the_results": {"notes": ["The remaining notes are on the crystal's structure and ground state.", "Learned potentials relaxed some other structures of this formula and put them higher, and DFT didn't calculate them, so one may still be lower."]}, "run_times": {"this_property": ["r²SCAN+rVV10 single point with band energies, 6 runs (20 atoms, 24 k-points): from 9 s (bands at 32 k-points) to 64 s (bands at 320 k-points) on 16 vCPUs, summing to 4.3 min.", "r²SCAN+rVV10 single point with band energies (20 atoms, 24 k-points, bands at 1 k-point): 20 s on 4 vCPUs (AMD EPYC).", "BoltzTraP2, band interpolation and Boltzmann transport (20 atoms, 8 bands, 653 irreducible k-points): 10 s on 4 vCPUs (Intel Xeon).", "Together these used 70 vCPU-minutes."]}}